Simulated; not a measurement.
{"material": "amorphous Al₀.₈Ca₀.₂O₁.₂N₀.₁₃ on GaN", "family": "amorphous insulators on GaN and silicon carbide", "design": {"channel": "GaN", "host": "Al", "guest": "Ca", "share": 0.2, "nitrogen": 0.1}, "what": "one periodic stack of amorphous Al₀.₈Ca₀.₂O₁.₂N₀.₁₃ and GaN(0001), with two interfaces", "formula": "Al44Ca11Ga120H18N128O74", "method": "Quenched from the melt with the learned potential PET-MAD, and partly relaxed in r²SCAN with the channel's inner planes held. The barriers use this stack's line-up, HSE06 edges for the channel, and dielectric-dependent PBE0 edges for the vibrating glass. The channel is two mirrored halves, whose backs are capped with hydrogen and face each other across a gap.", "check_against_measurements": {"summary": "Barriers for holes were compared with 18 photoemission values from three groups, mostly of simple oxides on GaN. A change of insulator within one group's values was 0.63 eV off, against 1.03 eV for predicting no change, but among the metal oxides alone it was hardly better than predicting no change. Barriers for electrons failed the same check (1.6 eV off, no better than no change), and oxynitrides, the interface's own dipole and the other properties are unchecked.", "properties": {"barrier for holes": {"bar": "missed, with an error in a change of 0.63 eV, where 0.5 was allowed and predicting no change gives 1.03", "least_change_taken_as_resolved": "0.65 eV"}}, "failed": {"barrier for electrons": "an error in a change of 1.63 eV, against a bar of 0.50 and 1.60 for predicting no change"}}, "known_limit": "Against 12 measured cases on GaN and SiC, ten of this method's conduction edges were within about 0.8 eV, as often high as low. MgO's was about 3 eV too low, and that of an oxide of Al and Ti 1.5 eV too high. So a change in the barrier for electrons between insulators was no better than predicting none.", "caveats": ["By our own rule, a cell is partly crystallised if its cations' strongest Bragg peak is over half a perfect crystal's. Glassy ones have 0.15 to 0.4 of it, and some lie between.", "The hybrid's gaps of these glasses can miss those of real films by about 2 eV either way. Silica's is 9.9 eV against a measured 8.9 (Afanas'ev and Stesmans, 2000), and MgO's barriers on GaN are 2.3 eV for holes and 0.1 for electrons, against a measured 1.2 and 2.8 (Supardan and colleagues, 2019)."], "against_photoemission": "This very pair wasn't compared. In the check's Al₂O₃ on GaN, the insulator's conduction edge over the channel's valence edge is 0.13 eV above the median of 3 series of measurements (whose values span 0.8 eV), and the barrier for holes is within 0.1 eV of the median of 2 series of measurements (whose values span 0.8 eV). Nitrogen moves the valence edge, and this design may miss by another amount.", "quench_ps": 13.8, "partly_crystallised": false, "strongest_bragg_peak_of_the_cations": 0.164, "barriers_ev": {"electrons": 2.239, "holes": 0.737}, "r2scan_gap_at_one_k_point_ev": 1.699, "largest_force_left_ev_angstrom": 0.062, "structure_from_learned_potential": {"lattice_angstrom": [[9.567, 5.524, 0.0], [-9.567, 5.524, 0.0], [0.0, 0.0, 47.859]], "sites_fractional": [["Ga", 0.0064, 0.498, 0.5854], ["Ga", 0.1668, 0.8367, 0.5858], ["Ga", 0.003, 0.0087, 0.5851], ["Ga", 0.1738, 0.337, 0.5823], ["Ga", 0.3426, 0.6769, 0.5864], ["Ga", 0.3275, 0.1657, 0.5868], ["Ga", 0.5031, 0.4989, 0.5913], ["Ga", 0.6692, 0.836, 0.5878], ["Ga", 0.5044, 0.0102, 0.5856], ["Ga", 0.6757, 0.3425, 0.5891], ["Ga", 0.8364, 0.6706, 0.5854], ["Ga", 0.835, 0.1688, 0.5821], ["N", 0.1704, 0.6697, 0.5739], ["N", 0.3317, 0.0014, 0.5725], ["N", 0.1684, 0.1684, 0.5707], ["N", 0.344, 0.5102, 0.5738], ["N", 0.5064, 0.8422, 0.573], ["N", 0.5023, 0.3335, 0.5753], ["N", 0.6658, 0.6658, 0.5744], ["N", 0.8339, 0.0003, 0.5717], ["N", 0.6693, 0.1753, 0.5724], ["N", 0.8412, 0.5047, 0.573], ["N", 0.0027, 0.8396, 0.5733], ["N", 0.0046, 0.3342, 0.5706], ["Ga", 0.1673, 0.667, 0.5322], ["Ga", 0.333, 0.0005, 0.532], ["Ga", 0.1671, 0.1662, 0.5309], ["Ga", 0.3368, 0.5026, 0.5325], ["Ga", 0.5015, 0.8349, 0.5323], ["Ga", 0.5006, 0.3338, 0.5335], ["Ga", 0.6653, 0.666, 0.5331], ["Ga", 0.833, 0.999, 0.5315], ["Ga", 0.6661, 0.1682, 0.5318], ["Ga", 0.8337, 0.4997, 0.5322], ["Ga", 0.0004, 0.8342, 0.532], ["Ga", 0.0006, 0.3336, 0.5306], ["N", 0.0, 0.5, 0.5186], ["N", 0.1667, 0.8333, 0.5186], ["N", 0.0, 0.0, 0.5186], ["N", 0.1667, 0.3333, 0.5186], ["N", 0.3333, 0.6667, 0.5186], ["N", 0.3333, 0.1667, 0.5186], ["N", 0.5, 0.5, 0.5186], ["N", 0.6667, 0.8333, 0.5186], ["N", 0.5, 0.0, 0.5186], ["N", 0.6667, 0.3333, 0.5186], ["N", 0.8333, 0.6667, 0.5186], ["N", 0.8333, 0.1667, 0.5186], ["Ga", 0.0, 0.5, 0.4777], ["Ga", 0.1667, 0.8333, 0.4777], ["Ga", 0.0, 0.0, 0.4777], ["Ga", 0.1667, 0.3333, 0.4777], ["Ga", 0.3333, 0.6667, 0.4777], ["Ga", 0.3333, 0.1667, 0.4777], ["Ga", 0.5, 0.5, 0.4777], ["Ga", 0.6667, 0.8333, 0.4777], ["Ga", 0.5, 0.0, 0.4777], ["Ga", 0.6667, 0.3333, 0.4777], ["Ga", 0.8333, 0.6667, 0.4777], ["Ga", 0.8333, 0.1667, 0.4777], ["N", 0.1667, 0.6667, 0.4643], ["N", 0.3333, 1.0, 0.4643], ["N", 0.1667, 0.1667, 0.4643], ["N", 0.3333, 0.5, 0.4643], ["N", 0.5, 0.8333, 0.4643], ["N", 0.5, 0.3333, 0.4643], ["N", 0.6667, 0.6667, 0.4643], ["N", 0.8333, 1.0, 0.4643], ["N", 0.6667, 0.1667, 0.4643], ["N", 0.8333, 0.5, 0.4643], ["N", 0.0, 0.8333, 0.4643], ["N", 1.0, 0.3333, 0.4643], ["Ga", 0.1667, 0.6667, 0.4235], ["Ga", 0.3333, 1.0, 0.4235], ["Ga", 0.1667, 0.1667, 0.4235], ["Ga", 0.3333, 0.5, 0.4235], ["Ga", 0.5, 0.8333, 0.4235], ["Ga", 0.5, 0.3333, 0.4235], ["Ga", 0.6667, 0.6667, 0.4235], ["Ga", 0.8333, 1.0, 0.4235], ["Ga", 0.6667, 0.1667, 0.4235], ["Ga", 0.8333, 0.5, 0.4235], ["Ga", 0.0, 0.8333, 0.4235], ["Ga", 1.0, 0.3333, 0.4235], ["N", 0.0, 0.5, 0.4101], ["N", 0.1667, 0.8333, 0.4101], ["N", 0.0, 0.0, 0.4101], ["N", 0.1667, 0.3333, 0.4101], ["N", 0.3333, 0.6667, 0.4101], ["N", 0.3333, 0.1667, 0.4101], ["N", 0.5, 0.5, 0.4101], ["N", 0.6667, 0.8333, 0.4101], ["N", 0.5, 0.0, 0.4101], ["N", 0.6667, 0.3333, 0.4101], ["N", 0.8333, 0.6667, 0.4101], ["N", 0.8333, 0.1667, 0.4101], ["Ga", 0.0, 0.5, 0.3692], ["Ga", 0.1667, 0.8333, 0.3692], ["Ga", 0.0, 0.0, 0.3692], ["Ga", 0.1667, 0.3333, 0.3692], ["Ga", 0.3333, 0.6667, 0.3692], ["Ga", 0.3333, 0.1667, 0.3692], ["Ga", 0.5, 0.5, 0.3692], ["Ga", 0.6667, 0.8333, 0.3692], ["Ga", 0.5, 0.0, 0.3692], ["Ga", 0.6667, 0.3333, 0.3692], ["Ga", 0.8333, 0.6667, 0.3692], ["Ga", 0.8333, 0.1667, 0.3692], ["N", 0.1667, 0.6667, 0.3558], ["N", 0.3333, 1.0, 0.3558], ["N", 0.1667, 0.1667, 0.3558], ["N", 0.3333, 0.5, 0.3558], ["N", 0.5, 0.8333, 0.3558], ["N", 0.5, 0.3333, 0.3558], ["N", 0.6667, 0.6667, 0.3558], ["N", 0.8333, 1.0, 0.3558], ["N", 0.6667, 0.1667, 0.3558], ["N", 0.8333, 0.5, 0.3558], ["N", 0.0, 0.8333, 0.3558], ["N", 1.0, 0.3333, 0.3558], ["H", 0.3333, 1.0, 0.3345], ["H", 0.1667, 0.1667, 0.3345], ["H", 0.3333, 0.5, 0.3345], ["H", 0.5, 0.8333, 0.3345], ["H", 0.6667, 0.6667, 0.3345], ["H", 0.6667, 0.1667, 0.3345], ["H", 0.8333, 0.5, 0.3345], ["H", 0.0, 0.8333, 0.3345], ["H", 1.0, 0.3333, 0.3345], ["Ga", 0.0005, 0.4976, 0.9996], ["Ga", 0.1671, 0.833, 0.0009], ["Ga", 0.9982, 0.9997, 0.9975], ["Ga", 0.1648, 0.3348, 0.9992], ["Ga", 0.3277, 0.6679, 0.0013], ["Ga", 0.3312, 0.1659, 0.002], ["Ga", 0.5043, 0.5116, 0.9986], ["Ga", 0.6668, 0.8407, 0.0005], ["Ga", 0.4965, 0.0004, 0.9999], ["Ga", 0.6675, 0.3333, 0.0068], ["Ga", 0.8366, 0.6663, 0.0015], ["Ga", 0.8335, 0.1659, 0.9976], ["N", 0.1605, 0.663, 0.0143], ["N", 0.3337, 0.0027, 0.015], ["N", 0.1647, 0.1683, 0.0131], ["N", 0.3337, 0.499, 0.0127], ["N", 0.4967, 0.8356, 0.0143], ["N", 0.5014, 0.3398, 0.0116], ["N", 0.6702, 0.672, 0.0133], ["N", 0.8355, 0.0034, 0.0128], ["N", 0.6677, 0.166, 0.0132], ["N", 0.8354, 0.4981, 0.0147], ["N", 1.0, 0.8357, 0.013], ["N", 0.9987, 0.3317, 0.013], ["Ga", 0.1659, 0.6661, 0.0546], ["Ga", 0.3336, 0.9998, 0.0549], ["Ga", 0.1651, 0.1665, 0.0539], ["Ga", 0.333, 0.4994, 0.0539], ["Ga", 0.4996, 0.8336, 0.0545], ["Ga", 0.4987, 0.3345, 0.0547], ["Ga", 0.6671, 0.6677, 0.0542], ["Ga", 0.8344, 0.0007, 0.0537], ["Ga", 0.6672, 0.1643, 0.0547], ["Ga", 0.8357, 0.5013, 0.0554], ["Ga", 0.0007, 0.8349, 0.054], ["Ga", 0.9998, 0.3329, 0.0538], ["N", 0.0, 0.5, 0.0676], ["N", 0.1667, 0.8333, 0.0676], ["N", 0.0, 0.0, 0.0676], ["N", 0.1667, 0.3333, 0.0676], ["N", 0.3333, 0.6667, 0.0676], ["N", 0.3333, 0.1667, 0.0676], ["N", 0.5, 0.5, 0.0676], ["N", 0.6667, 0.8333, 0.0676], ["N", 0.5, 0.0, 0.0676], ["N", 0.6667, 0.3333, 0.0676], ["N", 0.8333, 0.6667, 0.0676], ["N", 0.8333, 0.1667, 0.0676], ["Ga", 0.0, 0.5, 0.1085], ["Ga", 0.1667, 0.8333, 0.1085], ["Ga", 0.0, 0.0, 0.1085], ["Ga", 0.1667, 0.3333, 0.1085], ["Ga", 0.3333, 0.6667, 0.1085], ["Ga", 0.3333, 0.1667, 0.1085], ["Ga", 0.5, 0.5, 0.1085], ["Ga", 0.6667, 0.8333, 0.1085], ["Ga", 0.5, 0.0, 0.1085], ["Ga", 0.6667, 0.3333, 0.1085], ["Ga", 0.8333, 0.6667, 0.1085], ["Ga", 0.8333, 0.1667, 0.1085], ["N", 0.1667, 0.6667, 0.1219], ["N", 0.3333, 1.0, 0.1219], ["N", 0.1667, 0.1667, 0.1219], ["N", 0.3333, 0.5, 0.1219], ["N", 0.5, 0.8333, 0.1219], ["N", 0.5, 0.3333, 0.1219], ["N", 0.6667, 0.6667, 0.1219], ["N", 0.8333, 1.0, 0.1219], ["N", 0.6667, 0.1667, 0.1219], ["N", 0.8333, 0.5, 0.1219], ["N", 0.0, 0.8333, 0.1219], ["N", 1.0, 0.3333, 0.1219], ["Ga", 0.1667, 0.6667, 0.1628], ["Ga", 0.3333, 1.0, 0.1628], ["Ga", 0.1667, 0.1667, 0.1628], ["Ga", 0.3333, 0.5, 0.1628], ["Ga", 0.5, 0.8333, 0.1628], ["Ga", 0.5, 0.3333, 0.1628], ["Ga", 0.6667, 0.6667, 0.1628], ["Ga", 0.8333, 1.0, 0.1628], ["Ga", 0.6667, 0.1667, 0.1628], ["Ga", 0.8333, 0.5, 0.1628], ["Ga", 0.0, 0.8333, 0.1628], ["Ga", 1.0, 0.3333, 0.1628], ["N", 0.0, 0.5, 0.1762], ["N", 0.1667, 0.8333, 0.1762], ["N", 0.0, 0.0, 0.1762], ["N", 0.1667, 0.3333, 0.1762], ["N", 0.3333, 0.6667, 0.1762], ["N", 0.3333, 0.1667, 0.1762], ["N", 0.5, 0.5, 0.1762], ["N", 0.6667, 0.8333, 0.1762], ["N", 0.5, 0.0, 0.1762], ["N", 0.6667, 0.3333, 0.1762], ["N", 0.8333, 0.6667, 0.1762], ["N", 0.8333, 0.1667, 0.1762], ["Ga", 0.0, 0.5, 0.2171], ["Ga", 0.1667, 0.8333, 0.2171], ["Ga", 0.0, 0.0, 0.2171], ["Ga", 0.1667, 0.3333, 0.2171], ["Ga", 0.3333, 0.6667, 0.2171], ["Ga", 0.3333, 0.1667, 0.2171], ["Ga", 0.5, 0.5, 0.2171], ["Ga", 0.6667, 0.8333, 0.2171], ["Ga", 0.5, 0.0, 0.2171], ["Ga", 0.6667, 0.3333, 0.2171], ["Ga", 0.8333, 0.6667, 0.2171], ["Ga", 0.8333, 0.1667, 0.2171], ["N", 0.1667, 0.6667, 0.2304], ["N", 0.3333, 1.0, 0.2304], ["N", 0.1667, 0.1667, 0.2304], ["N", 0.3333, 0.5, 0.2304], ["N", 0.5, 0.8333, 0.2304], ["N", 0.5, 0.3333, 0.2304], ["N", 0.6667, 0.6667, 0.2304], ["N", 0.8333, 1.0, 0.2304], ["N", 0.6667, 0.1667, 0.2304], ["N", 0.8333, 0.5, 0.2304], ["N", 0.0, 0.8333, 0.2304], ["N", 1.0, 0.3333, 0.2304], ["H", 0.3333, 1.0, 0.2518], ["H", 0.1667, 0.1667, 0.2518], ["H", 0.3333, 0.5, 0.2518], ["H", 0.5, 0.8333, 0.2518], ["H", 0.6667, 0.6667, 0.2518], ["H", 0.6667, 0.1667, 0.2518], ["H", 0.8333, 0.5, 0.2518], ["H", 0.0, 0.8333, 0.2518], ["H", 1.0, 0.3333, 0.2518], ["O", 0.2032, 0.1708, 0.9134], ["O", 0.0131, 0.4436, 0.623], ["O", 0.8309, 0.1735, 0.9591], ["O", 0.2956, 0.9622, 0.9153], ["Al", 0.4993, 0.2625, 0.7091], ["Al", 0.1693, 0.1685, 0.949], ["Al", 0.1197, 0.0031, 0.7886], ["Al", 0.0078, 0.7704, 0.646], ["O", 0.0696, 0.5372, 0.7143], ["O", 0.9573, 0.6068, 0.6638], ["O", 0.1301, 0.8894, 0.7199], ["Al", 0.8862, 0.5302, 0.9382], ["Al", 0.8337, 0.0186, 0.6357], ["O", 0.6955, 0.551, 0.6764], ["O", 0.2075, 0.1414, 0.8138], ["Ca", 0.2775, 0.3879, 0.8938], ["Al", 0.9494, 0.0883, 0.7438], ["Al", 0.5697, 0.7384, 0.89], ["O", 0.9863, 0.2445, 0.9078], ["O", 0.4899, 0.0338, 0.9624], ["O", 0.985, 0.4716, 0.9607], ["O", 0.6576, 0.3626, 0.8694], ["O", 0.0398, 0.9218, 0.8884], ["N", 0.3326, 0.3693, 0.8456], ["O", 0.2867, 0.5408, 0.8155], ["Al", 0.5308, 0.5175, 0.6654], ["O", 0.2838, 0.1466, 0.6245], ["N", 0.3722, 0.4142, 0.7794], ["O", 0.8636, 0.56, 0.8167], ["O", 0.6268, 0.9762, 0.7099], ["Al", 0.8325, 0.5029, 0.8511], ["O", 0.1682, 0.5129, 0.8998], ["O", 0.9644, 0.8434, 0.797], ["N", 0.9495, 0.24, 0.7271], ["O", 0.4797, 0.7601, 0.9175], ["O", 0.4317, 0.3551, 0.6855], ["Ca", 0.6889, 0.1412, 0.7435], ["N", 0.7149, 0.3637, 0.6289], ["O", 0.6492, 0.326, 0.7287], ["Al", 0.6946, 0.6077, 0.9418], ["O", 0.475, 0.0263, 0.6232], ["Ca", 0.4848, 0.2191, 0.6456], ["Al", 0.2782, 0.2799, 0.753], ["O", 0.3485, 0.123, 0.8681], ["N", 0.1144, 0.2797, 0.6691], ["O", 0.1977, 0.5576, 0.6642], ["O", 0.9981, 0.0415, 0.6238], ["Al", 0.8861, 0.6619, 0.7865], ["O", 0.8692, 0.3807, 0.9157], ["O", 0.5745, 0.0435, 0.8465], ["O", 0.7806, 0.7518, 0.9187], ["O", 0.0126, 0.0206, 0.9591], ["O", 0.6942, 0.862, 0.6253], ["Al", 0.1314, 0.4063, 0.6427], ["O", 0.4999, 0.7354, 0.8555], ["Ca", 0.8117, 0.5409, 0.7284], ["O", 0.9376, 0.4275, 0.8577], ["Al", 0.2785, 0.008, 0.739], ["O", 0.4931, 0.6476, 0.675], ["O", 0.1876, 0.1055, 0.6802], ["N", 0.7422, 0.9491, 0.8201], ["O", 0.387, 0.9428, 0.7304], ["O", 0.5207, 0.7087, 0.7769], ["Al", 0.6377, 0.8945, 0.7864], ["O", 0.8612, 0.677, 0.6236], ["Ca", 0.8135, 0.7845, 0.834], ["O", 0.7233, 0.6069, 0.7687], ["Al", 0.924, 0.7474, 0.8984], ["Al", 0.2201, 0.0379, 0.8952], ["Al", 0.8604, 0.1251, 0.8036], ["O", 0.4907, 0.1322, 0.687], ["Al", 0.9989, 0.3982, 0.8894], ["O", 0.8279, 0.1647, 0.6212], ["O", 0.3599, 0.7251, 0.6249], ["O", 0.6416, 0.8527, 0.9632], ["Al", 0.633, 0.9222, 0.8506], ["Ca", 0.1766, 0.7294, 0.7452], ["O", 0.8365, 0.0551, 0.6705], ["Al", 0.153, 0.1661, 0.6424], ["Al", 0.3251, 0.0018, 0.9504], ["O", 0.5355, 0.5699, 0.9594], ["O", 0.5238, 0.559, 0.8894], ["O", 0.9065, 0.3419, 0.672], ["O", 0.1918, 0.5312, 0.7607], ["Ca", 0.9903, 0.4494, 0.8039], ["O", 0.3508, 0.1934, 0.7329], ["O", 0.3088, 0.1489, 0.9633], ["O", 0.2353, 0.3571, 0.7245], ["Al", 0.1047, 0.4146, 0.732], ["Al", 0.2207, 0.3258, 0.8134], ["O", 0.7079, 0.9161, 0.8837], ["O", 0.5046, 0.2039, 0.8258], ["Al", 0.8434, 0.315, 0.6369], ["Al", 0.5668, 0.5639, 0.7851], ["Al", 0.5279, 0.1569, 0.8646], ["O", 0.5914, 0.5993, 0.821], ["O", 0.5186, 0.4797, 0.6296], ["Al", 0.338, 0.5655, 0.7801], ["O", 0.2324, 0.958, 0.7734], ["Al", 0.355, 0.2169, 0.8367], ["Al", 0.9412, 0.2104, 0.6883], ["O", 0.5533, 0.9946, 0.785], ["O", 0.9597, 0.8532, 0.6695], ["Al", 0.5952, 0.1202, 0.8114], ["N", 0.6858, 0.4614, 0.9227], ["Ca", 0.2249, 0.7111, 0.9249], ["N", 0.8193, 0.6396, 0.8696], ["O", 0.1999, 0.3352, 0.6199], ["Al", 0.4342, 0.5643, 0.8382], ["O", 0.0376, 0.2611, 0.8073], ["O", 0.1097, 0.126, 0.7624], ["O", 0.5903, 0.1462, 0.8992], ["O", 0.9255, 0.9675, 0.718], ["Al", 0.3426, 0.8727, 0.6365], ["Al", 0.7797, 0.5322, 0.6472], ["Al", 0.052, 0.9534, 0.6976], ["O", 0.809, 0.0292, 0.7688], ["Al", 0.6576, 0.5191, 0.8869], ["Al", 0.476, 0.9726, 0.6989], ["O", 0.1993, 0.8421, 0.9643], ["Al", 0.4914, 0.704, 0.9507], ["Ca", 0.7173, 0.8543, 0.6925], ["O", 0.0016, 0.671, 0.9178], ["Ca", 0.9158, 0.0054, 0.9124], ["Al", 0.0357, 0.5224, 0.6792], ["Al", 0.2458, 0.2792, 0.6925], ["O", 0.1389, 0.3101, 0.9595], ["Ca", 0.6283, 0.0119, 0.9309], ["Al", 0.6945, 0.3212, 0.9054], ["O", 0.169, 0.8318, 0.6272], ["O", 0.8246, 0.6154, 0.9647], ["O", 0.3287, 0.6575, 0.9637], ["O", 0.38, 0.8446, 0.6716], ["O", 0.9693, 0.6033, 0.7645], ["Al", 0.3745, 0.6863, 0.6609], ["O", 0.777, 0.2295, 0.803], ["Al", 0.9785, 0.3124, 0.9424]]}, "structure_after_r2scan": {"lattice_angstrom": [[9.567, 5.524, 0.0], [-9.567, 5.524, 0.0], [0.0, 0.0, 47.859]], "sites_fractional": [["Ga", 0.0041, 0.4946, 0.5856], ["Ga", 0.165, 0.8338, 0.586], ["Ga", 0.0012, 0.0061, 0.5851], ["Ga", 0.1717, 0.334, 0.5827], ["Ga", 0.3405, 0.6735, 0.5865], ["Ga", 0.3252, 0.1626, 0.5871], ["Ga", 0.5012, 0.4958, 0.5913], ["Ga", 0.6673, 0.8326, 0.5876], ["Ga", 0.5023, 0.0068, 0.5858], ["Ga", 0.674, 0.3394, 0.5891], ["Ga", 0.8346, 0.6675, 0.5854], ["Ga", 0.8333, 0.1656, 0.5823], ["N", 0.1683, 0.6668, 0.5739], ["N", 0.3298, 0.9986, 0.5726], ["N", 0.1668, 0.1661, 0.5707], ["N", 0.3421, 0.5072, 0.5739], ["N", 0.5044, 0.8393, 0.573], ["N", 0.5003, 0.3305, 0.5753], ["N", 0.6644, 0.6628, 0.5743], ["N", 0.8325, 0.9978, 0.5716], ["N", 0.6675, 0.172, 0.5725], ["N", 0.8398, 0.5021, 0.5729], ["N", 0.0012, 0.8371, 0.5734], ["N", 0.0028, 0.3313, 0.5707], ["Ga", 0.167, 0.6667, 0.5324], ["Ga", 0.3328, 0.0003, 0.5321], ["Ga", 0.1669, 0.1661, 0.531], ["Ga", 0.3366, 0.5023, 0.5326], ["Ga", 0.5013, 0.8347, 0.5324], ["Ga", 0.5003, 0.3334, 0.5337], ["Ga", 0.6652, 0.6656, 0.5331], ["Ga", 0.8329, 0.9989, 0.5315], ["Ga", 0.6658, 0.1679, 0.532], ["Ga", 0.8336, 0.4995, 0.5323], ["Ga", 0.0003, 0.834, 0.5321], ["Ga", 0.0005, 0.3333, 0.5308], ["N", 0.0, 0.5, 0.5186], ["N", 0.1667, 0.8333, 0.5186], ["N", 0.0, 0.0, 0.5186], ["N", 0.1667, 0.3333, 0.5186], ["N", 0.3333, 0.6667, 0.5186], ["N", 0.3333, 0.1667, 0.5186], ["N", 0.5, 0.5, 0.5186], ["N", 0.6667, 0.8333, 0.5186], ["N", 0.5, 0.0, 0.5186], ["N", 0.6667, 0.3333, 0.5186], ["N", 0.8333, 0.6667, 0.5186], ["N", 0.8333, 0.1667, 0.5186], ["Ga", 0.0, 0.5, 0.4777], ["Ga", 0.1667, 0.8333, 0.4777], ["Ga", 0.0, 0.0, 0.4777], ["Ga", 0.1667, 0.3333, 0.4777], ["Ga", 0.3333, 0.6667, 0.4777], ["Ga", 0.3333, 0.1667, 0.4777], ["Ga", 0.5, 0.5, 0.4777], ["Ga", 0.6667, 0.8333, 0.4777], ["Ga", 0.5, 0.0, 0.4777], ["Ga", 0.6667, 0.3333, 0.4777], ["Ga", 0.8333, 0.6667, 0.4777], ["Ga", 0.8333, 0.1667, 0.4777], ["N", 0.1667, 0.6667, 0.4643], ["N", 0.3333, 1.0, 0.4643], ["N", 0.1667, 0.1667, 0.4643], ["N", 0.3333, 0.5, 0.4643], ["N", 0.5, 0.8333, 0.4643], ["N", 0.5, 0.3333, 0.4643], ["N", 0.6667, 0.6667, 0.4643], ["N", 0.8333, 1.0, 0.4643], ["N", 0.6667, 0.1667, 0.4643], ["N", 0.8333, 0.5, 0.4643], ["N", 0.0, 0.8333, 0.4643], ["N", 1.0, 0.3333, 0.4643], ["Ga", 0.1667, 0.6667, 0.4235], ["Ga", 0.3333, 1.0, 0.4235], ["Ga", 0.1667, 0.1667, 0.4235], ["Ga", 0.3333, 0.5, 0.4235], ["Ga", 0.5, 0.8333, 0.4235], ["Ga", 0.5, 0.3333, 0.4235], ["Ga", 0.6667, 0.6667, 0.4235], ["Ga", 0.8333, 1.0, 0.4235], ["Ga", 0.6667, 0.1667, 0.4235], ["Ga", 0.8333, 0.5, 0.4235], ["Ga", 0.0, 0.8333, 0.4235], ["Ga", 1.0, 0.3333, 0.4235], ["N", 0.0, 0.5, 0.4101], ["N", 0.1667, 0.8333, 0.4101], ["N", 0.0, 0.0, 0.4101], ["N", 0.1667, 0.3333, 0.4101], ["N", 0.3333, 0.6667, 0.4101], ["N", 0.3333, 0.1667, 0.4101], ["N", 0.5, 0.5, 0.4101], ["N", 0.6667, 0.8333, 0.4101], ["N", 0.5, 0.0, 0.4101], ["N", 0.6667, 0.3333, 0.4101], ["N", 0.8333, 0.6667, 0.4101], ["N", 0.8333, 0.1667, 0.4101], ["Ga", 0.0, 0.5, 0.3692], ["Ga", 0.1667, 0.8333, 0.3692], ["Ga", 0.0, 0.0, 0.3692], ["Ga", 0.1667, 0.3333, 0.3692], ["Ga", 0.3333, 0.6667, 0.3692], ["Ga", 0.3333, 0.1667, 0.3692], ["Ga", 0.5, 0.5, 0.3692], ["Ga", 0.6667, 0.8333, 0.3692], ["Ga", 0.5, 0.0, 0.3692], ["Ga", 0.6667, 0.3333, 0.3692], ["Ga", 0.8333, 0.6667, 0.3692], ["Ga", 0.8333, 0.1667, 0.3692], ["N", 0.1667, 0.6667, 0.3558], ["N", 0.3333, 1.0, 0.3558], ["N", 0.1667, 0.1667, 0.3558], ["N", 0.3333, 0.5, 0.3558], ["N", 0.5, 0.8333, 0.3558], ["N", 0.5, 0.3333, 0.3558], ["N", 0.6667, 0.6667, 0.3558], ["N", 0.8333, 1.0, 0.3558], ["N", 0.6667, 0.1667, 0.3558], ["N", 0.8333, 0.5, 0.3558], ["N", 0.0, 0.8333, 0.3558], ["N", 1.0, 0.3333, 0.3558], ["H", 0.3333, 1.0, 0.3345], ["H", 0.1667, 0.1667, 0.3345], ["H", 0.3333, 0.5, 0.3345], ["H", 0.5, 0.8333, 0.3345], ["H", 0.6667, 0.6667, 0.3345], ["H", 0.6667, 0.1667, 0.3345], ["H", 0.8333, 0.5, 0.3345], ["H", 0.0, 0.8333, 0.3345], ["H", 1.0, 0.3333, 0.3345], ["Ga", 0.9991, 0.4955, 0.9994], ["Ga", 0.1657, 0.8311, 0.0008], ["Ga", 0.9964, 0.9978, 0.9974], ["Ga", 0.1634, 0.3328, 0.9988], ["Ga", 0.3265, 0.666, 0.0011], ["Ga", 0.3298, 0.164, 0.0017], ["Ga", 0.503, 0.5095, 0.9985], ["Ga", 0.665, 0.8384, 0.0001], ["Ga", 0.4952, 0.9986, 0.9996], ["Ga", 0.6669, 0.3324, 0.0063], ["Ga", 0.8351, 0.6639, 0.0013], ["Ga", 0.8321, 0.1639, 0.9973], ["N", 0.1595, 0.6613, 0.0142], ["N", 0.3326, 0.0014, 0.0149], ["N", 0.1635, 0.1666, 0.013], ["N", 0.3325, 0.4971, 0.0127], ["N", 0.4955, 0.8339, 0.0141], ["N", 0.5001, 0.338, 0.0117], ["N", 0.6691, 0.6703, 0.0132], ["N", 0.8336, 0.0013, 0.0127], ["N", 0.6665, 0.1647, 0.0131], ["N", 0.8349, 0.4967, 0.0148], ["N", 0.9985, 0.8338, 0.0129], ["N", 0.9977, 0.3298, 0.0129], ["Ga", 0.1657, 0.6659, 0.0544], ["Ga", 0.3335, 0.9997, 0.0547], ["Ga", 0.1649, 0.1665, 0.0537], ["Ga", 0.3327, 0.499, 0.0537], ["Ga", 0.4994, 0.8335, 0.0543], ["Ga", 0.4985, 0.3344, 0.0545], ["Ga", 0.667, 0.6678, 0.054], ["Ga", 0.834, 0.0004, 0.0534], ["Ga", 0.667, 0.1642, 0.0544], ["Ga", 0.8357, 0.5011, 0.0553], ["Ga", 0.0004, 0.8347, 0.0537], ["Ga", 0.9997, 0.3326, 0.0536], ["N", 0.0, 0.5, 0.0676], ["N", 0.1667, 0.8333, 0.0676], ["N", 0.0, 0.0, 0.0676], ["N", 0.1667, 0.3333, 0.0676], ["N", 0.3333, 0.6667, 0.0676], ["N", 0.3333, 0.1667, 0.0676], ["N", 0.5, 0.5, 0.0676], ["N", 0.6667, 0.8333, 0.0676], ["N", 0.5, 0.0, 0.0676], ["N", 0.6667, 0.3333, 0.0676], ["N", 0.8333, 0.6667, 0.0676], ["N", 0.8333, 0.1667, 0.0676], ["Ga", 0.0, 0.5, 0.1085], ["Ga", 0.1667, 0.8333, 0.1085], ["Ga", 0.0, 0.0, 0.1085], ["Ga", 0.1667, 0.3333, 0.1085], ["Ga", 0.3333, 0.6667, 0.1085], ["Ga", 0.3333, 0.1667, 0.1085], ["Ga", 0.5, 0.5, 0.1085], ["Ga", 0.6667, 0.8333, 0.1085], ["Ga", 0.5, 0.0, 0.1085], ["Ga", 0.6667, 0.3333, 0.1085], ["Ga", 0.8333, 0.6667, 0.1085], ["Ga", 0.8333, 0.1667, 0.1085], ["N", 0.1667, 0.6667, 0.1219], ["N", 0.3333, 1.0, 0.1219], ["N", 0.1667, 0.1667, 0.1219], ["N", 0.3333, 0.5, 0.1219], ["N", 0.5, 0.8333, 0.1219], ["N", 0.5, 0.3333, 0.1219], ["N", 0.6667, 0.6667, 0.1219], ["N", 0.8333, 1.0, 0.1219], ["N", 0.6667, 0.1667, 0.1219], ["N", 0.8333, 0.5, 0.1219], ["N", 0.0, 0.8333, 0.1219], ["N", 1.0, 0.3333, 0.1219], ["Ga", 0.1667, 0.6667, 0.1628], ["Ga", 0.3333, 1.0, 0.1628], ["Ga", 0.1667, 0.1667, 0.1628], ["Ga", 0.3333, 0.5, 0.1628], ["Ga", 0.5, 0.8333, 0.1628], ["Ga", 0.5, 0.3333, 0.1628], ["Ga", 0.6667, 0.6667, 0.1628], ["Ga", 0.8333, 1.0, 0.1628], ["Ga", 0.6667, 0.1667, 0.1628], ["Ga", 0.8333, 0.5, 0.1628], ["Ga", 0.0, 0.8333, 0.1628], ["Ga", 1.0, 0.3333, 0.1628], ["N", 0.0, 0.5, 0.1762], ["N", 0.1667, 0.8333, 0.1762], ["N", 0.0, 0.0, 0.1762], ["N", 0.1667, 0.3333, 0.1762], ["N", 0.3333, 0.6667, 0.1762], ["N", 0.3333, 0.1667, 0.1762], ["N", 0.5, 0.5, 0.1762], ["N", 0.6667, 0.8333, 0.1762], ["N", 0.5, 0.0, 0.1762], ["N", 0.6667, 0.3333, 0.1762], ["N", 0.8333, 0.6667, 0.1762], ["N", 0.8333, 0.1667, 0.1762], ["Ga", 0.0, 0.5, 0.2171], ["Ga", 0.1667, 0.8333, 0.2171], ["Ga", 0.0, 0.0, 0.2171], ["Ga", 0.1667, 0.3333, 0.2171], ["Ga", 0.3333, 0.6667, 0.2171], ["Ga", 0.3333, 0.1667, 0.2171], ["Ga", 0.5, 0.5, 0.2171], ["Ga", 0.6667, 0.8333, 0.2171], ["Ga", 0.5, 0.0, 0.2171], ["Ga", 0.6667, 0.3333, 0.2171], ["Ga", 0.8333, 0.6667, 0.2171], ["Ga", 0.8333, 0.1667, 0.2171], ["N", 0.1667, 0.6667, 0.2304], ["N", 0.3333, 1.0, 0.2304], ["N", 0.1667, 0.1667, 0.2304], ["N", 0.3333, 0.5, 0.2304], ["N", 0.5, 0.8333, 0.2304], ["N", 0.5, 0.3333, 0.2304], ["N", 0.6667, 0.6667, 0.2304], ["N", 0.8333, 1.0, 0.2304], ["N", 0.6667, 0.1667, 0.2304], ["N", 0.8333, 0.5, 0.2304], ["N", 0.0, 0.8333, 0.2304], ["N", 1.0, 0.3333, 0.2304], ["H", 0.3333, 1.0, 0.2518], ["H", 0.1667, 0.1667, 0.2518], ["H", 0.3333, 0.5, 0.2518], ["H", 0.5, 0.8333, 0.2518], ["H", 0.6667, 0.6667, 0.2518], ["H", 0.6667, 0.1667, 0.2518], ["H", 0.8333, 0.5, 0.2518], ["H", 0.0, 0.8333, 0.2518], ["H", 1.0, 0.3333, 0.2518], ["O", 0.1984, 0.1621, 0.9132], ["O", 0.0085, 0.4365, 0.6229], ["O", 0.8279, 0.1679, 0.959], ["O", 0.2912, 0.9544, 0.9153], ["Al", 0.4897, 0.2504, 0.7094], ["Al", 0.1653, 0.1632, 0.9486], ["Al", 0.1108, 0.9922, 0.7887], ["Al", 0.0038, 0.7637, 0.6463], ["O", 0.0663, 0.5278, 0.7145], ["O", 0.9533, 0.6004, 0.6639], ["O", 0.1207, 0.8768, 0.7192], ["Al", 0.881, 0.5221, 0.9381], ["Al", 0.829, 0.0116, 0.636], ["O", 0.6891, 0.5407, 0.6765], ["O", 0.2022, 0.1311, 0.8137], ["Ca", 0.2683, 0.3787, 0.8933], ["Al", 0.94, 0.0769, 0.7439], ["Al", 0.5617, 0.7282, 0.89], ["O", 0.9872, 0.2402, 0.9076], ["O", 0.4867, 0.0282, 0.9622], ["O", 0.9813, 0.4658, 0.9607], ["O", 0.6513, 0.3537, 0.8697], ["O", 0.0356, 0.9131, 0.8883], ["N", 0.3257, 0.3579, 0.846], ["O", 0.2786, 0.528, 0.8157], ["Al", 0.5248, 0.5084, 0.6656], ["O", 0.2813, 0.1429, 0.6246], ["N", 0.3645, 0.4029, 0.7795], ["O", 0.8553, 0.5481, 0.8164], ["O", 0.6198, 0.9664, 0.7102], ["Al", 0.8248, 0.4931, 0.8509], ["O", 0.1638, 0.5093, 0.8992], ["O", 0.9556, 0.8317, 0.7969], ["N", 0.9403, 0.2289, 0.7272], ["O", 0.4726, 0.7529, 0.9173], ["O", 0.4247, 0.345, 0.6856], ["Ca", 0.6821, 0.1313, 0.744], ["N", 0.7116, 0.358, 0.6287], ["O", 0.6405, 0.314, 0.7285], ["Al", 0.691, 0.6004, 0.9417], ["O", 0.4708, 0.0199, 0.6233], ["Ca", 0.4811, 0.2106, 0.6462], ["Al", 0.2692, 0.2675, 0.7533], ["O", 0.3427, 0.1123, 0.8681], ["N", 0.108, 0.2703, 0.6693], ["O", 0.1922, 0.55, 0.6642], ["O", 0.994, 0.0369, 0.6236], ["Al", 0.8771, 0.6505, 0.7864], ["O", 0.866, 0.3722, 0.9159], ["O", 0.5679, 0.0327, 0.8469], ["O", 0.7788, 0.7456, 0.919], ["O", 0.0092, 0.0164, 0.9591], ["O", 0.6907, 0.8555, 0.625], ["Al", 0.1253, 0.3978, 0.6432], ["O", 0.4944, 0.7237, 0.8553], ["Ca", 0.7996, 0.5302, 0.7287], ["O", 0.9295, 0.4175, 0.8577], ["Al", 0.2682, 0.9946, 0.7387], ["O", 0.488, 0.6392, 0.675], ["O", 0.1803, 0.0961, 0.6802], ["N", 0.7352, 0.9377, 0.8203], ["O", 0.3764, 0.9287, 0.7304], ["O", 0.5112, 0.6969, 0.7772], ["Al", 0.6287, 0.8825, 0.7868], ["O", 0.8585, 0.67, 0.6235], ["Ca", 0.8039, 0.7712, 0.8337], ["O", 0.7138, 0.5949, 0.7686], ["Al", 0.9188, 0.7386, 0.8981], ["Al", 0.2153, 0.0291, 0.895], ["Al", 0.8528, 0.1128, 0.8037], ["O", 0.4814, 0.12, 0.6873], ["Al", 0.9948, 0.392, 0.8891], ["O", 0.8231, 0.1579, 0.6212], ["O", 0.3558, 0.719, 0.6248], ["O", 0.6366, 0.8465, 0.9628], ["Al", 0.6267, 0.9116, 0.8506], ["Ca", 0.1676, 0.7172, 0.7458], ["O", 0.8295, 0.0476, 0.6706], ["Al", 0.1486, 0.1589, 0.6428], ["Al", 0.3225, 0.9972, 0.9501], ["O", 0.5324, 0.5644, 0.9595], ["O", 0.5184, 0.5499, 0.8908], ["O", 0.9025, 0.3352, 0.672], ["O", 0.1796, 0.5168, 0.7616], ["Ca", 0.9814, 0.4371, 0.8036], ["O", 0.341, 0.1806, 0.7329], ["O", 0.3053, 0.1441, 0.963], ["O", 0.2277, 0.3471, 0.7248], ["Al", 0.096, 0.4027, 0.7325], ["Al", 0.2131, 0.3152, 0.8138], ["O", 0.7003, 0.9063, 0.884], ["O", 0.4989, 0.194, 0.8259], ["Al", 0.8394, 0.3085, 0.6371], ["Al", 0.5573, 0.5516, 0.7852], ["Al", 0.5226, 0.148, 0.8646], ["O", 0.583, 0.587, 0.8209], ["O", 0.5152, 0.4753, 0.6294], ["Al", 0.3285, 0.5527, 0.7803], ["O", 0.221, 0.9453, 0.7729], ["Al", 0.3488, 0.2066, 0.8367], ["Al", 0.9347, 0.202, 0.6886], ["O", 0.5442, 0.9821, 0.7854], ["O", 0.9519, 0.8461, 0.669], ["Al", 0.5882, 0.1087, 0.8117], ["N", 0.6842, 0.4543, 0.9227], ["Ca", 0.219, 0.7045, 0.9248], ["N", 0.8128, 0.6304, 0.8695], ["O", 0.1951, 0.3294, 0.6202], ["Al", 0.4262, 0.5515, 0.838], ["O", 0.0297, 0.2489, 0.8078], ["O", 0.1002, 0.1147, 0.7625], ["O", 0.586, 0.1384, 0.8993], ["O", 0.9172, 0.9568, 0.718], ["Al", 0.3391, 0.8663, 0.6369], ["Al", 0.7754, 0.5258, 0.6474], ["Al", 0.0436, 0.9434, 0.6974], ["O", 0.8002, 0.0168, 0.769], ["Al", 0.652, 0.5102, 0.8871], ["Al", 0.4686, 0.9616, 0.6994], ["O", 0.1964, 0.8383, 0.9642], ["Al", 0.4869, 0.6972, 0.9503], ["Ca", 0.7109, 0.8465, 0.6927], ["O", 0.9965, 0.6628, 0.9177], ["Ca", 0.9113, 0.9973, 0.9116], ["Al", 0.031, 0.5158, 0.6797], ["Al", 0.2383, 0.2692, 0.6929], ["O", 0.1361, 0.3053, 0.9593], ["Ca", 0.6228, 0.0039, 0.9302], ["Al", 0.6911, 0.3134, 0.9053], ["O", 0.1653, 0.8259, 0.6273], ["O", 0.8203, 0.6079, 0.9649], ["O", 0.3251, 0.6523, 0.9636], ["O", 0.3759, 0.8363, 0.6716], ["O", 0.959, 0.5914, 0.7641], ["Al", 0.369, 0.6778, 0.6609], ["O", 0.7697, 0.2176, 0.8029], ["Al", 0.9743, 0.3069, 0.9421]]}, "definitions": "The barrier for holes is the channel's valence edge less the insulator's, and that for electrons is the insulator's conduction edge less the channel's. By our own rule, the glass's valence edge passes over one filled level for every 20 anions, which in oxides usually puts it 0.2 to 0.7 eV under the highest, and with nitrogen can put it further. Its conduction edge passes over up to as many empty levels that are spread over fewer than ten atoms.", "run_times": ["r²SCAN and HSE06 on the channel's crystal (4 atoms): 11 s on 16 vCPUs (Intel Xeon).", "melt, quench and vibrations of the glass with PET-MAD, 6 runs (126 atoms): 2,311 to 3,061 s each on 4 vCPUs (AMD EPYC).", "r²SCAN relaxation of the glass in the DFT code, 6 runs (126 atoms): 207 to 942 s each on 16 vCPUs (Intel Xeon).", "levels of the glass in the DFT code, once with HSE06 and twice with dielectric-dependent PBE0, 6 runs (126 atoms): 254 to 383 s each on 16 vCPUs (Intel Xeon).", "melt and quench of the insulator on the channel with PET-MAD, 10 runs (305 atoms): 667 to 3,592 s each on 16 vCPUs (AMD EPYC, Intel Xeon).", "r²SCAN relaxation of the stack in the DFT code, 10 runs (395 atoms): 414 to 1,340 s each on 16 vCPUs (Intel Xeon)."]}